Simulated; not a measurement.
{"formula": "Y2CuGa2", "space_group": "C2/m", "property": "surface energy and work function", "of": {"face": "(0 0 1)", "terminations": ["Y, with Cu at 0.09 Å beneath it as cut", "YGa, with YGa at 2.07 Å beneath it as cut"]}, "method": {"name": "r²SCAN on a slab", "program": "dft", "known_error": "In our r²SCAN tests, work functions were 0.2 eV too low on average and up to 0.7 (37 faces of 16 crystals), and five elements' mean surface energies within 21% of measurement; compounds' are untested."}, "notes": ["The surface stress is rough: in our test on one face of a metal, it went from 0.8 to 1.9 N/m with the mesh and the thickness.", "The cut breaks 13.3 Y–Ga (3.03 to 3.04 Å), 8.9 Y–Cu (3.16 Å), 4.4 Cu–Ga (2.56 Å) and 4.4 Y–Y (3.56 Å) bonds per nm², for the two new faces together.", "The slab's two sides differ, so its energy and stress are their means, and any pair of numbers is in the order of the terminations.", "The slab is bare and stoichiometric. A learned potential (PET-OMat) chose its cut and starting positions, from which r²SCAN relaxed it, with its middle held. A reconstruction may have been missed, and no other thickness was tried."], "structure": {"cell": {"a": 10.462, "b": 4.309, "c": 10.502, "beta": 118.26}, "sites": [["Y", "4i", 0.0213, 0, 0.3356], ["Y", "4i", 0.188, 0, 0.1084], ["Cu", "4i", 0.2721, 0, 0.6549], ["Ga", "4i", 0.3562, 0, 0.4357], ["Ga", "4i", 0.4818, 0, 0.1156]], "relaxed_in": "r²SCAN", "starting_structure": "a calculated one from the Alexandria database", "slab": {"atoms": 20, "thickness_A": 18.5, "surface_cell": {"a": 4.31, "b": 5.66, "gamma": 67.6}}}, "values": {"mean_surface_energy_J_per_m2": 1.21, "work_function_eV": [3.16, 3.43], "mean_tensile_surface_stress_averaged_over_directions_N_per_m": 1.0, "outer_atoms_move_out_from_slab_middle_A": [{"Y": -0.11}, {"Y": 0.02, "Ga": -0.07}]}, "ground_state": {"method": "r²SCAN", "program": "dft", "energy_above_hull_meV_per_atom": 16, "magnetic_order": "none"}, "run_times": {"this_property": ["The learned potential PET-OMat, first guess at the structure, which DFT may not use (10 atoms): 9 s on 4 vCPUs (Intel Xeon).", "The learned potential PET-OMat, screening and relaxations of candidate slabs, 3 runs (at most 112 atoms): from 53 s (1 face) to 4.0 min (15 faces) on 16 vCPUs (AMD EPYC), summing to 6.0 min.", "r²SCAN relaxation in a fixed cell, 4 runs (cell with vacuum): from 32 s (20 atoms, 81 k-points, 5 steps) to 2.0 min (30 atoms, 36 k-points, 5 steps) on 16 vCPUs, summing to 3.7 min.", "r²SCAN single point, 7 runs: from 27 s (10 atoms, 1,014 k-points) to 95 s (10 atoms, 1,352 k-points) on 16 vCPUs, summing to 5.6 min.", "Together these used 4.1 vCPU-hours.", "These runs were for 4 cuts of its faces together."]}}